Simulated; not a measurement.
{"formula": "Ba3In2O6", "space_group": "I4/mmm", "property": "barrier to an ion's migration", "of": {"ion": "Ba", "charge": 2, "mechanism": "vacancy", "path": "the easiest"}, "method": {"name": "r²SCAN in a supercell, on paths from nudged elastic bands in the learned potential PET-MAD", "program": "The DFT code, with UPET 0.3.1 and ASE 3.30 for the paths", "known_error": "For doubly charged ions in crystals without moments we have compared only four barriers with measurements, which plain r²SCAN missed by 0.1 to 0.3 eV, three of them too low."}, "notes": ["The barrier is the least energy, above the lowest form of one isolated vacancy, at which the hops that were found join into an endless path. The energy to make the vacancy, its binding to other defects, and zero-point motion are left out.", "The supercell has 99 atoms and repeats every 12.6 Å, with the crystal's lattice held. The vacancy is made by removing Ba²⁺, against a uniform background charge, so no polaron goes with it.", "The potential's own values and the size corrections come from structures that the learned potential PET-MAD relaxed and DFT didn't. The potential was trained on r²SCAN, and has no notion of charge.", "Each energy has its own size correction, for the strain between the defect and its periodic copies, which the potential finds in a cell of 198 atoms. By a sum over point charges, the charge's interaction with its copies makes the barrier too high by about 0.7 eV divided by the static permittivity, which wasn't calculated.", "An element's sites are numbered in the order in which the structure lists them.", "Fixed settings of the search for hops, unless a run says otherwise: BFGS relaxes the defect's forms to 0.015 eV/Å or for 150 steps, whichever comes first. A band starts with 5 to 9 images between its ends, and has springs of 1 eV/Å² and the improved tangent. FIRE moves it to 0.3 eV/Å or for 25 steps, and then, with its top image climbing and looser limits for the others, to 0.04 eV/Å or for 80 steps. A band that passes a resting place is split there. A top image that hasn't settled is then moved on its own, by BFGS. A hop is given up if its ends relax to other places, if over 0.12 eV/Å is left on its top image, or if an atom jumps over 2.2 Å between images. In a larger cell BFGS relaxes each form and saddle to 0.01 eV/Å or for 110 steps, with a saddle kept from moving along its band. Any band still running 120 minutes into the search is stopped, and so is any relaxation at 180 minutes.", "Fixed settings of DFT's correction of a hop: it takes up to 10 quasi-Newton steps, which start from the potential's force constants and move no atom over 0.2 Å. They end once the next is predicted to change the energy by under 0.02 eV, or 0.06 after the last that is allowed, and that change is added. A saddle whose first forces reach 0.15 eV/Å (rms) is also tested by a step off it, if any step is left.", "The remaining notes are on the crystal's structure and ground state.", "The gap of an oxide of Zn, Cd, In or tetravalent Sn in r²SCAN is often half the real one."], "caution": "Some of these results are doubtful; see the notes after them.", "values": {"barrier_eV": 1.26, "path_crosses_the_crystal": "in the ab plane", "hops_calculated_in_DFT": [{"between": "Ba2 and Ba2", "length_Å": 4.2, "direction": "along a", "saddle_above_the_lowest_form_eV": 1.26}, {"between": "Ba2 and Ba2", "length_Å": 4.15, "saddle_above_the_lowest_form_eV": 1.37}], "neighbours_of_the_moving_ion": {"at_the_limiting_saddle": "5 O at 2.58 to 2.69 Å and 2 In at 3.26 Å", "nearest_other_atom_there": "Ba at 3.33 Å", "nearest_O_there_had_they_not_moved": "2.13 to 2.84 Å", "nearest_O_when_it_is_on_its_lattice_site": "5 at 2.57 to 2.99 Å"}, "size_correction_in_the_barrier_eV": -0.06, "by_the_learned_potential_alone": {"barrier_eV": 1.26, "energies_along_the_limiting_hop_without_size_correction_eV": [0.0, 0.18, 0.64, 1.07, 1.26, 1.32, 1.25, 1.05, 0.62, 0.18, 0.0], "limiting_hop_bows_by_Å": 0.7}}, "structure": {"cell": {"a": 4.203, "c": 21.652}, "sites": [["Ba", "2a", 0, 0, 0], ["Ba", "4e", 0, 0, 0.1831], ["In", "4e", 0, 0, 0.3977], ["O", "4e", 0, 0, 0.3016], ["O", "8g", 0, 0.5, 0.084]], "relaxed_in": "r²SCAN", "starting_structure": "a measured one from the Crystallography Open Database"}, "ground_state": {"method": "r²SCAN", "program": "dft", "energy_above_hull_meV_per_atom": 0, "magnetic_order": "none"}, "notes_on_the_results": {"notes": ["As the potential relaxes it, without DFT, the vacancy is lowest at Ba2. It is 0.73 eV higher at Ba1.", "On the potential's vacancy and saddle, r²SCAN found forces of 0.09 eV/Å (rms). Relaxing them in r²SCAN moved atoms by up to 0.04 Å. That took 1 step for the vacancy and 1 step for the saddle.", "Joining hops into one network in all three directions takes 3.61 eV, by a calculation that rests partly on structures which only the potential relaxed.", "In the supercell the potential has 1.32 eV for the saddle that limits its own easiest path, and on the same structures, with no atom moved, a second potential, PET-OMat, has 1.36 eV.", "The search follows a limited number of forms and hops, and can miss a lower path. Of 7 candidate hops, 4 were followed to a saddle."]}, "run_times": {"this_property": ["The learned potential PET-MAD, relaxations and nudged elastic bands for a vacancy's hops (98 atoms, at least 4 paths, minima and saddles relaxed again with 197 atoms): 2.8 min on 16 vCPUs (Intel Xeon).", "The learned potential PET-MAD, finite-difference Hessian to precondition DFT's steps, 3 runs (98 atoms): 84 s to 1.7 min each on 4 vCPUs, summing to 4.7 min.", "r²SCAN single point, 6 runs (98 atoms, 1 k-point, charged cell): 2.0 to 2.4 min each on 4 vCPUs (AMD EPYC), summing to 13 min.", "Together these used 1.9 vCPU-hours."]}}